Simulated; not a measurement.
{"formula": "Mg8Cu2Au", "space_group": "C2/m", "property": "Mössbauer parameters", "of": {"nucleus": "197Au"}, "method": {"name": "r²SCAN", "program": "dft", "known_error": "Those of linear gold(I) were 11 to 38% too small, and those of square-planar gold(III) up to 1.9 mm/s off, most of all where the measured one is near zero."}, "notes": ["Spin–orbit coupling is left out, which can move the gradients at and beside Au. In our tests it moved some heavy elements' by next to nothing, and Bi's in Bi₂Se₃ by over half.", "Where the asymmetry is near 1, the signs and Vzz's axis say little.", "The line was fitted to shifts from −1.47 to +2.45 mm/s, so one outside that range may be further off."], "values": {"sites": {"Au": {"isomer_shift_mm_per_s": null, "quadrupole_splitting_mm_per_s": -0.91, "Vzz_1e21_V_per_m2": -7.7, "asymmetry": 0.85, "Vzz_axis": "along c"}}}, "structure": {"cell": {"a": 15.239, "b": 4.515, "c": 6.549, "beta": 112.79}, "sites": [["Mg", "4i", 0.1027, 0, 0.452], ["Mg", "4i", 0.1709, 0, 0.9412], ["Mg", "4i", 0.3107, 0, 0.7229], ["Mg", "4i", 0.4751, 0, 0.2305], ["Cu", "4i", 0.3197, 0, 0.3239], ["Au", "2a", 0, 0, 0]], "relaxed_in": "r²SCAN", "starting_structure": "a calculated one from the Alexandria database"}, "ground_state": {"method": "r²SCAN", "program": "dft", "energy_above_hull_meV_per_atom": 58, "magnetic_order": "none"}, "notes_on_the_results": {"notes": ["The parameters are for atoms at rest. Velocities are for the γ ray of 77.3 keV. The splitting has the sign of eQVzz, for the ground level's tabulated quadrupole moment Q of +547 mb (Stone, IAEA, INDC(NDS)-0833, 2021).", "At Au the isomer shift comes out as +5.41 mm/s.", "At Au, a coarser mesh of k-points changes the quadrupole splitting by 0.08 mm/s.", "By Löwdin's projections in the DFT code, Au's d orbitals hold 9.83 electrons, and dxy + dx²−y² − (dxz + dyz)/2 − dz² is +0.01, with z along the axis of Vzz. These counts move charge from anions to cations, so they compare only between sites with like neighbours, and to about 0.03 electron. A positive imbalance makes Vzz more positive, but uneven p orbitals, which aren't counted, often outweigh it.", "The isomer shift is against a source in Pt, from the density at the nucleus by a straight line that is fitted to the measured shifts of 12 sites. It misses those by nearly a fifth of their range, so the shift isn't given as a value."]}, "run_times": {"this_property": ["r²SCAN single point with electric field gradients (11 atoms, 960 k-points): 98 s on 4 vCPUs (Intel Xeon).", "r²SCAN single point with electric field gradients on a coarser k-mesh as a check (11 atoms, 480 k-points): 83 s on 4 vCPUs (Intel Xeon).", "r²SCAN single point (11 atoms, 480 k-points): 19 s on 16 vCPUs (AMD EPYC).", "Together these used 17 vCPU-minutes."]}}